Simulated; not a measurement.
{"formula": "Sr2NiCu3Si2", "space_group": "P3m1", "property": "plasma frequency and Fermi velocity", "method": {"name": "r²SCAN", "program": "The DFT code and BoltzTraP2 26.3.1", "known_error": "In our tests on 28 metals, its plasma frequencies missed the measured ones by 13% in the median and were mostly too high, most of all in the magnets Fe and FeSn, at 1.7 and 2.6 times the measured."}, "notes": ["BoltzTraP2 interpolated the bands from 1103 irreducible k-points. The sums over the Fermi surface are at 300 K, without spin–orbit coupling. The plasma frequency is Drude's, unscreened. All electrons are taken to have one mean free path λ, which isn't calculated. Correlations that make electrons heavier are left out."], "structure": {"cell": {"a": 4.09, "c": 10.602}, "sites": [["Sr", "1a", 0, 0, 0], ["Sr", "1b", "1/3", "2/3", 0.4932], ["Ni", "1a", 0, 0, 0.2785], ["Cu", "1a", 0, 0, 0.7133], ["Cu", "1b", "1/3", "2/3", 0.2105], ["Cu", "1b", "1/3", "2/3", 0.7828], ["Si", "1c", "2/3", "1/3", 0.2575], ["Si", "1c", "2/3", "1/3", 0.7488]], "relaxed_in": "r²SCAN", "starting_structure": "a calculated one from the Open Quantum Materials Database"}, "values": {"plasma_frequency_eV": 4.41, "rms_fermi_velocity_1e5_m_per_s": 5.9, "resistivity_times_mean_free_path_1e-16_ohm_m2": 17.5, "lowest_plasma_frequency_eV": 1.99, "highest_plasma_frequency_eV": 5.22, "resistivity_times_mean_free_path_along_best_axis_1e-16_ohm_m2": 13.0, "resistivity_times_mean_free_path_along_worst_axis_1e-16_ohm_m2": 60.2}, "ground_state": {"method": "r²SCAN", "program": "dft", "energy_above_hull_meV_per_atom": 6, "magnetic_order": "none"}, "notes_on_the_results": {"notes": ["The plasma frequency is 5.22 eV in the ab plane and 1.99 along c, with a root mean square of 4.41. On their own k-mesh, these sums have 0.41 states per eV and atom at the Fermi level.", "The resistivity times λ is 13.0 × 10⁻¹⁶ Ω m² in the ab plane and 60.2 along c, with a harmonic mean of 17.5."]}, "run_times": {"this_property": ["r²SCAN single point with band energies (8 atoms, 400 k-points, bands at 69 k-points): 19 s on 4 vCPUs (AMD EPYC).", "r²SCAN single point with band energies, 6 runs (8 atoms, 400 k-points): from 14 s (bands at 183 k-points) to 33 s (bands at 1,103 k-points) on 16 vCPUs (AMD EPYC), summing to 2.0 min.", "BoltzTraP2, band interpolation and Boltzmann transport, 4 runs (8 atoms, 6 bands): from 11 s (69 irreducible k-points) to 21 s (1,103 irreducible k-points) on 4 vCPUs (AMD EPYC), summing to 60 s.", "Together these used 38 vCPU-minutes."]}}